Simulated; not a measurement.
{"film": "amorphous In–Ga–Zn oxide (In:Ga:Zn = 1:4:1)", "defect": "an added H₂ molecule", "series": "H₂ molecules in amorphous In–Ga–Zn oxide (In:Ga:Zn = 1:4:1), from site to site", "method": "Plane-wave PAW DFT in our DFT code, at the one k-point (¼, ¼, ¼) and at the film's own fixed lattice. r²SCAN found the structures, with the middle of a smooth cutoff at 330 eV in the searches and then at 540 eV. HSE06, DD-PBE0 and HISS are single points at those structures, at 510 eV. DD-PBE0 has 1/ε∞ = 0.294 of exact exchange, by the film's calculated ε∞, and HISS is a double range-separated hybrid. An even number of electrons was relaxed without spin, and then tested for a lower magnetic state in r²SCAN, but in the hybrids only at saddles with a narrow gap. \"HSE06, relaxed\" is no single point, but has each structure converged again in HSE06. At each charge DFT relaxed starting structures about the site, and for a full shell that stayed there a learned potential proposed more. The lowest form at the site was taken, which needn't be the lowest in the cell. Where hops were searched, it then settled, step by step, into any lower minimum that it reaches with its electrons kept, either over less than 0.2 eV or, if that minimum is no hop away, by a way no higher than its lowest hop. Values are for the settled form unless they say otherwise. Only intact H₂ was searched, and a split pair may lie lower. Its turning is treated as a harmonic vibration, which is crude in a wide void. A formation energy has the Fermi level at the conduction edge, counts O from ½O₂ and H from ½H₂ at rest, and has Kumagai and Oba's correction for a charge's images. A level (q/q′) is the Fermi level at which those charges tie. Levels are counted from the same method's conduction edge in the perfect cell, with its atoms at rest, so a negative one is in the gap and a positive one in the band. That edge is at Γ, from a 2×2×2 mesh. Electrons that spread over more than a quarter of the atoms are the band's, and give no value. Atoms' shares and charges, lengths and harmonic wavenumbers are r²SCAN's. A free energy adds the ideal gas and three modes for each atom that comes or goes, and no other change in the film's vibrations or edges. To see whether the glass itself had relaxed, each full shell's form was undone, with any missing O put back in the best of up to 25 holes. A form one hop away wasn't, and may include such a gain. It's the end of one of the lowest few hops, and others may end lower. In, Ga and Zn count as bonded to O within 2.65, 2.35 and 2.5 Å, and to H within 2.45, 2.2 and 2.25. A bond to O is broken or made if it passes that by 0.15 Å on both sides. Coordinates are in Å from the O, the vacant site, the H or the middle of two H.", "film's_making": "The film is modelled by 8 cubic, periodic and stoichiometric cells of 174 atoms, with no surface and no hydrogen of their own. A learned potential cooled each from a melt, at 10 K/ps from 1,900 to 700 K, at no pressure. r²SCAN relaxed the cells to zero pressure, though a cube keeps a shear stress of about 1 GPa, and aged them: it put a vacancy (neutral, and +2) or a proton at each O, or a hydride beside each metal atom, relaxed, undid that and relaxed again, and kept any form that was over 0.04 eV lower with no O–O or metal–metal bond. A wider search can still find lower ones. A sputtered or ALD film isn't made so, and its structure may differ.", "known_errors": "At 34 sites r²SCAN's search was repeated with twice the effort and another seed. Of their 60 forms, 49 kept their energy within 0.05 eV. Seven came out lower, by up to 0.4 eV (about 30% of r²SCAN's gap), and four higher, by up to 0.75. Forms in five compositions were relaxed again in cells eight times as large, in r²SCAN at the lower cutoff and with no new search. Some bare vacancies then gave their electrons to the band, and fell by 0.4 to 1.5 eV (30% of r²SCAN's gap or more), so the small cell can hold forms that a film wouldn't. They were all three neutral ones whose filled level lay within 0.3 eV of the conduction edge, three of 13 from there to 0.7, and seven of nine at +1 within 0.6, but none of 13 deeper forms. With electrons kept at the defect, 39 levels moved by 0.05 eV (root mean square; 4% of that gap), and 81 formation energies by 0.06, but 20 others, in which more than five atoms move over 0.5 Å, by 0.18 (15%). At the same structures, 16 r²SCAN levels differed in VASP by 0.04 eV, and 40 formation energies by 0.07 (root mean squares; 3 and 5% of the gap). From each method's conduction edge, 29 levels lay on average 0.57 eV higher in r²SCAN than in the RPA with G₀W₀'s edge, and 0.40 higher in HSE06 (19 and 14% of G₀W₀'s gap). DD-PBE0's and HISS's differed from the RPA's by 2 and 5% of it (root mean squares), though their gaps are 17% wider.", "lab_check": "We found no measured energy of H₂ in such a film, so that is unchecked. In crystalline ZnO, r²SCAN's harmonic H–H stretch was 1.4% under the one that measured lines imply.", "cell": {"atoms": "In12 Ga48 Zn12 O102", "side_Å": 13.08, "film's_density_g/cm³": 5.53}, "site": "cell 6, site 122, an O that was chosen beside its cell's widest void", "cell's_gap_eV": {"r²SCAN": 1.68, "HSE06": 2.82, "DD-PBE0": 3.96, "HISS": 3.75, "HSE06, relaxed": 2.9}, "charges": [{"charge": "0", "starting_structures": "33", "hydrogen_is": "H₂", "hydrogen": [{"nearest_O_Å": 2.421, "other_H_Å": 0.745, "Bader_charge_e": -0.01}, {"nearest_O_Å": 2.347, "other_H_Å": 0.745, "Bader_charge_e": 0.0}], "from_the_chosen_site_Å": 2.59, "film's_change": {"furthest_move": "O by 0.07 Å"}, "atoms_within_3.5_Å_xyz": "H -0.02 0.03 -0.37; H 0.02 -0.03 0.37; O 1.46 0.02 2.22; O -0.15 0.29 -2.77; O -1.22 -2.04 -1.55; O 2.78 0.63 -0.47; O -2.61 0.00 1.33; O -1.95 2.18 -0.48; Ga -0.63 2.84 0.65; O -0.65 1.99 2.31; Ga 2.93 -0.30 1.10; Zn -1.52 1.60 -2.31; Ga -0.17 -1.50 -2.95; O 1.12 3.16 0.38; Ga -3.34 0.95 -0.13", "H's_wavenumbers_cm⁻¹": [4354, 483, 427, 354, 306, 190], "formation_energy_eV": {"r²SCAN": 0.05, "HSE06": 0.14, "DD-PBE0": 0.13, "HISS": 0.09, "HSE06, relaxed": 0.14}, "to_add_for_a_free_energy_eV": {"for its H, against 0.05 bar of H₂": {"100 °C": 0.56, "250 °C": 0.76, "400 °C": 0.95}}}], "note_on_the_runs": "A run of rough relaxations has up to four, with the time of all and the steps of the longest.", "run_times": ["rough r²SCAN relaxations of a search, in our DFT code, 11 runs (174 to 176 atoms): 75 to 2,481 s each on 4 vCPUs (AMD EPYC, Intel Xeon).", "relaxations with a learned potential, and not DFT (176 atoms): 4 s on one shared H100.", "r²SCAN relaxation and single point, in our DFT code, 2 runs (174 to 176 atoms): 189 to 720 s each on 8 vCPUs (AMD EPYC, Intel Xeon).", "single points in HSE06, DD-PBE0, HISS, with the search for lower states, in our DFT code (176 atoms): 44 s on one H100.", "HSE06 relaxation and single point, in our DFT code (176 atoms): 38 s on one H100.", "r²SCAN force constants by finite differences, in our DFT code (176 atoms): 334 s on 8 vCPUs (AMD EPYC).", "the molecule H₂ in each method, in our DFT code (2 atoms): 68 s on one H200.", "single points in HSE06, DD-PBE0, HISS, with the search for lower states, in our DFT code (174 atoms): 970 s on 16 vCPUs (AMD EPYC).", "HSE06 relaxation and single point, in our DFT code (174 atoms): 1,206 s on 16 vCPUs (Intel Xeon).", "single points in r²SCAN, HSE06, DD-PBE0, HISS, with the search for lower states, in our DFT code (174 atoms): 3,591 s on 32 vCPUs (AMD EPYC).", "single points in HSE06, with the search for lower states, in our DFT code (174 atoms): 40 s on one H100."]}